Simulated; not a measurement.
{"formula": "Rh2FeSb", "space_group": "I4/mmm", "property": "relaxed structure and formation energy", "method": {"name": "r²SCAN", "program": "dft", "known_error": "On magnetic metals in our tests, it missed measured formation enthalpies by 0.08 eV per atom and volumes by 2% on average."}, "notes": ["A learned potential took the relaxation's first steps, and DFT finished it. No distortion of lower symmetry was looked for, except any that an order of spins or orbitals brings, so the crystal may be unstable against one.", "The values with spin–orbit coupling rest on a further run, with no atom moved and the spins started along c. All the others leave it out.", "The hull is built from a list of measured and predicted phases of these elements, in the same method. Most of those were relaxed by a learned potential and then loosely by DFT, which in a few left the potential's cell as it was.", "In our tests the cohesive energies of 22 transition metals missed by 0.4 eV per atom on average, and a compound carries its elements' errors in proportion.", "The states at the Fermi level are averaged over about 0.1 eV.", "Our list of phases has no other structure of this formula, so none was compared.", "The relaxed crystal is itself among the listed phases, one from the Materials Project.", "r²SCAN puts the magnetic metals Cr, Fe and Co too low in energy beside many of their compounds, so one that has been made can seem unstable, most of all where that element is among its competing phases. In our tests, the formation energies of CoSb, Co₂P, Zr₂Co, HfCo₂, FeGe, FeSi and Cr₃Si lay about 0.1 to 0.2 eV per atom above measured ones, but those of Pt's alloys with Cr or Fe (CrPt₃, FePt, FePt₃ and Fe₃Pt) lay about as far below.", "r²SCAN can give a metal moments that are too large, or that the real one lacks, and can choose the wrong order."], "structure": {"cell": {"a": 4.029, "c": 7.327}, "sites": [["Rh", "4d", 0, 0.5, 0.25], ["Fe", "2a", 0, 0, 0], ["Sb", "2b", 0, 0, 0.5]], "relaxed_in": "r²SCAN", "before_relaxation": {"source": "a calculated one from the Materials Cloud three-dimensional crystals database, as copied in the data set Massive Atomic Diversity", "space_group": "I4/mmm", "cell": {"a": 3.985, "c": 7.296}, "sites": [["Rh", "4d", 0, 0.5, 0.25], ["Fe", "2a", 0, 0, 0], ["Sb", "2b", 0, 0, 0.5]]}}, "values": {"formation_energy_eV_per_atom": -0.264, "energy_above_hull_meV_per_atom": 115, "cohesive_energy_eV_per_atom": 4.79, "band_gap_eV": 0.0, "states_at_fermi_level_per_eV_per_atom": 0.49, "unenhanced_sommerfeld_coefficient_mJ_per_K2_per_mol_of_atoms": 1.16, "density_g_per_cm3": 10.71, "volume_Å3_per_atom": 14.87, "magnetic_order": "ferromagnetic", "kind_of_order_is_decided_in_this_method": true, "net_moment_μB_per_formula_unit": 3.59, "formation_energy_with_spin_orbit_eV_per_atom": -0.257, "band_gap_with_spin_orbit_eV": 0.0, "states_at_fermi_level_with_spin_orbit_per_eV_per_atom": 0.48, "dimensions_of_bonding": 3, "is_polar": false, "nearest_neighbours_Å": {"Rh–Fe": 2.72, "Rh–Sb": 2.72}, "neighbours": {"Rh": "4 Fe at 2.72 Å, 4 Sb at 2.72 Å and 4 Rh at 2.85 Å [cuboctahedron]", "Fe": "8 Rh at 2.72 Å and 4 Sb at 2.85 Å [cuboctahedron]", "Sb": "8 Rh at 2.72 Å and 4 Fe at 2.85 Å [cuboctahedron]"}, "lowest_mixture_of_other_formulas": [{"formula": "FeRh", "space_group": "Pm-3m", "share_of_atoms": 0.5, "formation_energy_eV_per_atom": -0.235, "structure_is_from": "the Materials Project"}, {"formula": "RhSb", "space_group": "Pnma", "share_of_atoms": 0.5, "formation_energy_eV_per_atom": -0.524, "structure_is_from": "the Materials Project"}], "energy_above_that_mixture_meV_per_atom": 115}, "measured": ["Measured on Rh2FeSb (phase not stated): saturation moment per atom 0.7 μB (77 K, in 7 kOe)."], "notes_on_the_results": {"notes": ["The formation energy is relative to fcc Rh, ferromagnetic bcc Fe and rhombohedral Sb."]}, "run_times": {"relaxation_and_ground_state": ["r²SCAN single point, 8 runs: from 6 s (4 atoms, 800 k-points, light settings) to 48 s (16 atoms, 200 k-points, spin-polarised, light settings) on 4 vCPUs, summing to 3.2 min.", "r²SCAN single point, 4 runs (spin-polarised): from 17 s (8 atoms, 500 k-points, light settings) to 39 s (8 atoms, 810 k-points) on 16 vCPUs (AMD EPYC), summing to 96 s.", "r²SCAN relaxation (4 atoms, 9×9×9 k-mesh, spin-polarised, 4 steps): 57 s on 4 vCPUs (Intel Xeon).", "r²SCAN relaxation, 2 runs (spin-polarised): 68 s (4 atoms, 3,456 k-points, 5 steps) and 69 s (8 atoms, 320 k-points, 6 steps) on 16 vCPUs (AMD EPYC).", "r²SCAN single point with band energies (4 atoms, 3,456 k-points, bands at 301 k-points, spin-polarised): 37 s on 16 vCPUs (AMD EPYC).", "r²SCAN single point with density of states (4 atoms, 14×14×14 k-mesh, spin-polarised): 28 s on 16 vCPUs (AMD EPYC).", "r²SCAN+SOC single point with density of states (4 atoms, 14×14×14 k-mesh): 71 s on 16 vCPUs (AMD EPYC).", "Together these used 1.9 vCPU-hours."]}}